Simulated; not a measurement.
{"formula": "CaIrPtGa2", "space_group": "P4/nmm", "property": "Mössbauer parameters", "of": {"nucleus": "193Ir"}, "method": {"name": "r²SCAN", "program": "dft", "known_error": "These runs use's own PAW data, which differ from the ground state's."}, "notes": ["Spin–orbit coupling is left out, which can move the gradients at and beside Ir and Pt. In our tests it moved some heavy elements' by next to nothing, and Bi's in Bi₂Se₃ by over half."], "values": {"sites": {"Ir": {"isomer_shift_mm_per_s": -0.22, "quadrupole_splitting_mm_per_s": 4.15, "Vzz_1e21_V_per_m2": 26.9, "asymmetry": 0, "Vzz_axis": "along c"}}}, "structure": {"origin_choice": 2, "cell": {"a": 4.274, "c": 10.128}, "sites": [["Ca", "2c", 0.25, 0.25, 0.2329], ["Ir", "2a", 0.75, 0.25, 0], ["Pt", "2c", 0.25, 0.25, 0.6313], ["Ga", "2b", 0.75, 0.25, 0.5], ["Ga", "2c", 0.25, 0.25, 0.877]], "relaxed_in": "r²SCAN", "starting_structure": "a calculated one from the Open Quantum Materials Database"}, "ground_state": {"method": "r²SCAN", "program": "dft", "energy_above_hull_meV_per_atom": 0, "magnetic_order": "none"}, "notes_on_the_results": {"notes": ["The parameters are for atoms at rest. Velocities are for the γ ray of 73 keV. The splitting has the sign of eQVzz, for the ground level's tabulated quadrupole moment Q of +751 mb (Stone, IAEA, INDC(NDS)-0833, 2021).", "By Löwdin's projections in the DFT code, Ir's d orbitals hold 8.17 electrons, and dxy + dx²−y² − (dxz + dyz)/2 − dz² is −0.20, with z along the axis of Vzz. These counts move charge from anions to cations, so they compare only between sites with like neighbours, and to about 0.03 electron. A positive imbalance makes Vzz more positive, but uneven p orbitals, which aren't counted, often outweigh it.", "The isomer shift is against Ir metal, from the density at the nucleus by a straight line that is fitted to the measured shifts of 7 sites. So few sites make the known error itself unsure, and five of them are complex ions, which we calculated in salts of our own choice."]}, "run_times": {"this_property": ["r²SCAN single point with electric field gradients (10 atoms, 2,250 k-points): 2.0 min on 4 vCPUs (Intel Xeon).", "r²SCAN single point with electric field gradients on a coarser k-mesh as a check (10 atoms, 968 k-points): 18 s on 4 vCPUs (Intel Xeon).", "r²SCAN single point (10 atoms, 486 k-points): 28 s on 4 vCPUs (AMD EPYC).", "Together these used 11 vCPU-minutes."]}}